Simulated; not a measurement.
{"formula": "Rb4US5", "space_group": "I4/m", "property": "spin–orbit splittings at the band edges", "method": {"name": "r²SCAN with spin–orbit coupling", "program": "dft", "known_error": "In our tests on 11 semiconductors with no atom heavier than tellurium, r²SCAN's split-off energies were typically 5% under the measured ones (in Carrier and Wei, arXiv:cond-mat/0403409), while its gaps are usually too narrow, and its spin splittings have had only one test against measurement (Sakano et al., arXiv:1205.3005)."}, "notes": ["The bands, and so the gap, were made self-consistent with spin–orbit coupling, with no atom moved.", "The crystal has an inversion, which with time reversal keeps every level twofold, so no band's spins are split.", "Coordinates of k are in the reciprocal axes of the conventional cell.", "The remaining notes are on the crystal's structure and ground state.", "With spin–orbit coupling a gap in r²SCAN+rVV10 is usually too narrow, so it needn't be nearer the real one than the gap without."], "caution": "The crystal's structure or ground state is in some doubt; see the notes after the results.", "structure": {"cell": {"a": 12.161, "c": 5.176}, "sites": [["Rb", "8h", 0.2532, 0.3996, 0], ["U", "2a", 0, 0, 0], ["S", "2b", 0, 0, 0.5], ["S", "8h", -0.077, 0.8061, 0]], "relaxed_in": "r²SCAN+rVV10", "starting_structure": "a calculated one, made by putting other elements into a structure from the Materials Project or the Crystallography Open Database and relaxing it with the learned potential PET-OMat"}, "values": {"r²SCAN_gap_without_the_coupling_eV": 1.1, "r²SCAN_gap_with_the_coupling_eV": 0.86, "valence_top_at": "zone-boundary point k = (1, 0, 0)", "conduction_bottom_at": "zone-boundary point k = (0.5, 0, 0.5)", "valence_spin_splitting_meV": 0, "valence_spin_splitting_coefficient_α_eV_Å": 0, "conduction_spin_splitting_meV": 0, "conduction_spin_splitting_coefficient_α_eV_Å": 0}, "ground_state": {"method": "r²SCAN+rVV10", "program": "dft", "energy_above_hull_meV_per_atom": 44, "magnetic_order": "none"}, "notes_on_the_results": {"notes": ["Without the coupling, neither edge is a threefold level that lies clear of the other bands, so no split-off energy is given.", "The remaining notes are on the crystal's structure and ground state.", "The crystal's relaxation moved far from the starting structure.", "At its size, the gap in r²SCAN+rVV10 is typically 20 to 40% too narrow, by our tests, and can be under half the real one."]}, "run_times": {"this_property": ["r²SCAN single point, 2 runs (10 atoms): 10 s (160 k-points) and 11 s (24 k-points) on 4 vCPUs.", "r²SCAN single point with band energies, 2 runs (10 atoms, 24 k-points): 9 s (bands at 25 k-points) and 10 s (bands at 37 k-points) on 4 vCPUs (AMD EPYC).", "r²SCAN+SOC single point with band energies (10 atoms, 24 k-points, with a search for the band edges over many further k-points): 7 s on 16 vCPUs (AMD EPYC).", "Together these used 4.5 vCPU-minutes."]}}